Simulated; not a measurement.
{"formula": "Cs3RuF7", "space_group": "P4/mbm", "property": "a calculation that gave no result", "of": {"calculation": "magnetocrystalline anisotropy", "settings": {"functional": "r2SCAN", "self-consistent": false}}, "method": {"name": "magnetocrystalline anisotropy, for the crystal as relaxed in r²SCAN", "program": "dft"}, "notes": ["The remaining notes are on the crystal's structure and ground state.", "r²SCAN can choose the wrong magnetic order, or give one to a crystal that really has none."], "caution": "The crystal's structure or ground state is in some doubt; see the notes after the results.", "structure": {"cell": {"a": 8.484, "c": 6.255}, "sites": [["Cs", "2a", 0, 0, 0], ["Cs", "4h", 0.1892, 0.6892, 0.5], ["Ru", "2d", 0, 0.5, 0], ["F", "2b", 0, 0, 0.5], ["F", "4g", 0.162, 0.662, 0], ["F", "8k", 0.3866, 0.8866, 0.2159]], "relaxed_in": "r²SCAN", "starting_structure": "a calculated one from the Alexandria database"}, "ground_state": {"method": "r²SCAN", "program": "dft", "energy_above_hull_meV_per_atom": 0, "magnetic_order": "ferromagnetic", "kind_of_order_is_decided_in_this_method": false}, "notes_on_the_results": {"notes": ["The anisotropy is not settled, since the spins' response to spin–orbit coupling could not be solved in second variation. Self-consistent runs, which don't need that response, weren't made.", "The remaining notes are on the crystal's structure and ground state.", "The magnetic order is undecided, since the lowest states are too close to rank with confidence.", "The gap depends on the order: in r²SCAN and on the same k-points, another state, with opposed spins and no net moment, has a gap that is 0.06 eV wider.", "Without a U, the gap in r²SCAN of a compound with moments on an open d shell can be several times too narrow.", "The ground state leaves out spin–orbit coupling, which is strong on Ru, and can change or remove the moments, and with them the order and any gap."]}, "run_times": {"this_calculation": ["r²SCAN single point with force-theorem magnetic anisotropy, stopped by an error (22 atoms, 54 k-points, spin-polarised): 55 s on 16 vCPUs (Intel Xeon).", "r²SCAN single point (22 atoms, 54 k-points, spin-polarised): 91 s on 4 vCPUs (Intel Xeon).", "pymatgen, Ewald sums of magnetic dipoles: 1 s on 4 vCPUs (Intel Xeon).", "Together these used 21 vCPU-minutes."]}}